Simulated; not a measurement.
{"formula": "La2PbSe", "space_group": "I4_1/amd", "property": "orbital make-up of the electronic states", "method": {"name": "r²SCAN+rVV10, with Löwdin's projections of the states", "program": "our DFT code", "known_error": "In our tests on 61 crystals, our DFT code and VASP agreed within 0.05 eV on a centre and 1 point on a share nine times in ten, but another choice of orbitals often changes a share by 10 to 60% of itself, and typically moves a centre by 0.1 eV, or by 0.3 for an early metal's d and 0.7 for a metal's p."}, "notes": ["Our DFT code projects the states on free atoms' orbitals, made orthogonal by Löwdin's method, and our own script averages over energy, so counts and shares are approximate.", "A shell's centre is the mean energy of the middle 80% of its filled states, over all its element's atoms, and its marks are the means around their 10% and 90% points. Its count includes its share of the bonds, so a formally empty shell has one too.", "Energies are from the Fermi level, and states are counted down to −12 eV, or −17 for La 5d, Pb 6s, Pb 6p and Se 4p. A shell may have gaps between its marks, so its centre is a mean and needn't be a level. Weight in a distant band can pull a mark far out, and the centre too.", "Densities of states are of both spins, and are converged to about 5%, except beside narrow peaks and in dips. Those at the Fermi level are averaged over about 0.1 eV, so beside a steep edge they take in its tail.", "The rest of the states lies in shells that aren't named, such as most elements' outer s, or in no orbital, as between the atoms. Most metals' empty p shells aren't projected on, so their neighbours' counts and shares take in part of that weight.", "The d shell of La is wide enough to take in part of the neighbours' states, so its weight in the filled states and at the Fermi level can be too high.", "The f shell of La is empty in the free atom, so its count is mixed in from other states, and its weight in the filled states and at the Fermi level depends much on the projection.", "These states are calculated without spin–orbit coupling, which would split Pb 6p and Se 4p."], "values": {"filled_shells": {"La 5d": {"electrons_per_atom": 2.0, "centre_eV": null, "lower_mark_eV": null, "upper_mark_eV": -0.5}, "La 4f": {"electrons_per_atom": 0.1, "centre_eV": -1.48, "lower_mark_eV": -4.2, "upper_mark_eV": -0.2}, "Pb 6s": {"electrons_per_atom": 1.4, "centre_eV": -8.08, "lower_mark_eV": -8.4, "upper_mark_eV": -7.5}, "Pb 6p": {"electrons_per_atom": 2.9, "centre_eV": -1.12, "lower_mark_eV": -2.1, "upper_mark_eV": -0.4}, "Se 4p": {"electrons_per_atom": 4.6, "centre_eV": -3.67, "lower_mark_eV": -4.2, "upper_mark_eV": -3.1}}, "states_at_the_fermi_level_per_eV_per_atom": 0.21, "mean_states_per_eV_per_atom_in_ranges_from_the_fermi_level": {"−1.5 to 0 eV": 0.76, "−0.3 to 0 eV": 0.32, "0 to 0.3 eV": 0.2, "0 to 1.5 eV": 0.53}, "shares_at_the_fermi_level_percent": {"La 5d": 49, "Pb 6p": 33, "La 4f": 11, "Se 4p": 3, "the rest": 4}, "states_at_the_fermi_level_per_eV_per_atom_of_its_element": {"La 5d": 0.2, "La 4f": 0.046, "Pb 6s": 0.001, "Pb 6p": 0.28, "Se 4p": 0.028}}, "structure": {"origin_choice": 2, "cell": {"a": 6.372, "c": 12.726}, "sites": [["La", "8e", 0, 0.25, 0.1303], ["Pb", "4a", 0, 0.75, 0.125], ["Se", "4b", 0, 0.25, 0.375]], "relaxed_in": "r²SCAN+rVV10", "starting_structure": "a calculated one from the Alexandria database"}, "ground_state": {"method": "r²SCAN+rVV10", "program": "our DFT code", "energy_above_hull_meV_per_atom": 2, "magnetic_order": "none"}, "notes_on_the_results": {"notes": ["Part of La 5d lies far down, among the s bands, which pull its lower mark down to −7.8 eV, and can pull its centre too, which comes out at −2.21 eV, so neither is given as a value.", "Within 1.5 eV of the Fermi level the density of states, per eV and atom and averaged over about 0.1 eV, is highest (1.26) at the upper end of that range. Within 1.5 eV of the Fermi level it is lowest (0.19) at +0.05 eV."]}, "run_times": {"this_property": ["Our DFT code, r²SCAN+rVV10 single point with density of states (8 atoms, 6×6×6 k-mesh, 12×12×12 k-mesh for the density of states): 12 s on 16 vCPUs (AMD EPYC)."]}}